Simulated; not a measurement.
{"formula": "Sr(OH)I", "space_group": "Pnma", "property": "lattice thermal conductivity", "of": {"temperature_K": 600}, "method": {"name": "the phonons' Boltzmann equation with three-phonon, four-phonon and isotope scattering, and wave-like tunnelling between branches, on forces from r²SCAN", "program": "The DFT code, phono3py 4.13 and FourPhonon 1.3, with our own scripts for the force constants", "known_error": "In our tests near 300 K, some in PBEsol, crystals that were too anharmonic for this method or had imaginary modes came out at 0.3 to 4 times the measured value."}, "notes": ["The crystal is taken as perfectly ordered, and any mixing of its elements on one kind of site, as in a solid solution, would usually lower the conductivity, and greatly if their masses differ widely.", "Wavevectors q are in the reciprocal axes of the conventional cell.", "The values leave out spin–orbit coupling.", "The remaining notes are on the crystal's structure and ground state.", "The gap in r²SCAN is typically 20 to 30% too narrow, by our tests.", "With spin–orbit coupling a gap in r²SCAN is usually too narrow, so it needn't be nearer the real one than the gap without."], "caution": "Some of these results are doubtful; see the notes after them.", "structure": {"cell": {"a": 7.754, "b": 4.26, "c": 10.823}, "sites": [["Sr", "4c", 0.1779, 0.25, 0.0792], ["O", "4c", 0.3678, 0.25, 0.4692], ["H", "4c", 0.2834, 0.25, 0.4037], ["I", "4c", 0.4736, 0.25, 0.8203]], "relaxed_in": "r²SCAN", "starting_structure": "a calculated one from the Materials Project"}, "values": {"conductivity_W_per_m_K": null}, "ground_state": {"method": "r²SCAN", "program": "dft", "energy_above_hull_meV_per_atom": 0, "magnetic_order": "none"}, "notes_on_the_results": {"notes": ["The conductivity isn't settled, since in displacements as large as thermal motion's at 600 K the cubic forces are 30.9% of the harmonic ones, and we trust force constants of the lattice at rest only up to 30%. The fitted force constants give no imaginary phonon.", "The calculation gives its phonons a mean width of 41.6% of their frequencies, counting none as over 100%, which is too wide for the method, whose limit is 8%. That width may be the method's error, since the crystal has stiff bonds, with phonons up to 3771 cm⁻¹, and where such bonds swing, as in a molecular ion, this method can overstate four-phonon scattering. Without four-phonon scattering, whose calculated rates are unsure once they are so high, the mean width would be 4.2%. The solution itself came to 0.51 W/(m K), as a mean over directions. That and the figures below may be far off, and count as no values. In our tests, crystals that were too anharmonic mostly came out at 0.4 to 0.9 times their measured conductivities, but CuI at 4 times. The force constants were fitted to the forces in 86 randomly displaced supercells, with Born charges found by perturbation theory with r²SCAN.", "By direction, the solution came to 0.54 W/(m K) along a, 0.45 along b and 0.53 along c.", "The heat capacity is 1.64 MJ/(m³ K). In displacements as large as classical thermal motion's, the cubic forces are 31% of the harmonic ones. The strongest bonds set that figure, which says little of a loosely held atom. Over all the modes, most of which carry little heat, the phonons' widths are on average 41.6% of their frequencies, and would be 4.2% without four-phonon scattering. Four-phonon collisions make 51% of the scattering of those that carry the heat.", "Half of the heat is carried by phonons below 45 cm⁻¹, and nine tenths below 293, in a spectrum that reaches 3771 and whose widest gap runs from 609 to 3768. Half is carried by free paths of over 0.88 nm, in modes that hold 2.6% of the heat capacity. Half is carried by phonons that are faster than 1.6 km/s, and half by those that live longer than 0.55 ps. These medians follow whichever modes still carry the heat, so more scattering can raise them.", "By frequency, in steps of 50 cm⁻¹ from zero, the shares of the heat are 52, 15, 14, 1, 0, 9 and 8%. By branch, counted from the lowest at each wavevector, the first 6 carry 9, 16, 21, 2, 2 and 2%, and the other 42 together 48%.", "These are the 8 modes with the largest shares of the heat on this mesh of 455 wavevectors, each with its number of equivalent wavevectors, its frequency, speed and lifetime, and their joint share: branch 3 at q = (0, 1/13, 0), ×2, 23 cm⁻¹, 3.6 km/s, 5.4 ps, 4.1%; branch 3 at q = (0, 0, 1/5), ×2, 17 cm⁻¹, 2.8 km/s, 8.8 ps, 4.0%; branch 3 at q = (1/7, 0, 1/5), ×4, 27 cm⁻¹, 3.0 km/s, 3.4 ps, 3.1%; branch 3 at q = (1/7, 0, 0), ×2, 21 cm⁻¹, 3.3 km/s, 4.5 ps, 2.8%; branch 3 at q = (0, 1/13, 1/5), ×4, 27 cm⁻¹, 3.1 km/s, 2.6 ps, 2.5%; branch 2 at q = (1/7, 1/13, 0), ×4, 19 cm⁻¹, 2.2 km/s, 5.3 ps, 2.5%; branch 2 at q = (1/7, 1/13, 1/5), ×8, 22 cm⁻¹, 2.1 km/s, 2.3 ps, 1.7%; branch 2 at q = (1/7, 0, 1/5), ×4, 15 cm⁻¹, 1.6 km/s, 5.2 ps, 1.4%. The modes nearest Γ also stand for the longer waves that the mesh misses, so their shares, and those of the lowest frequencies, depend on the mesh. The four-phonon rates are sampled at random, so the lifetime and share of a mode that is scattered mostly that way can be far off.", "It would be 104% higher without four-phonon scattering, the same with one isotope of each element, and the same by relaxation times. The rise without four-phonon scattering is more than those collisions' share suggests, partly since it rests on modes with little other scattering, which are sampled coarsely. Tunnelling between modes gives 68% of it, or 0.34 W/(m K), which is left out of the shares of the heat above. Our own correction for the longest sound waves, which phono3py's mesh samples poorly, gives 4% of the conductivity. In grains of 100 nm, whose walls scatter every phonon, it is 0.50 W/(m K), or 98% as much. That includes 0.34 W/(m K) of tunnelling, which was calculated again with the walls' scattering added to the modes' widths. Of the heat in those grains, tunnelling aside, half is carried below 50 cm⁻¹ and nine tenths below 296, and the lowest three branches carry 43%. With tunnelling, the conductivity within such a grain is 0.53 W/(m K) along a, 0.44 along b and 0.52 along c. Tunnelling isn't calculated again for the mean values without four-phonon scattering and with one isotope of each element, but is held at 0.34 W/(m K).", "By the fitted force constants, the lowest optical mode at Γ is 36 cm⁻¹, moving the atoms mostly along b, with 93% of its kinetic energy on I; and the lowest mode of the waves that double the cell, at q = (0, 0, 1/2), is 23 cm⁻¹, moving the atoms mostly along b, with 54% of its kinetic energy on I and 39% on Sr. Under 40 cm⁻¹ the fit can be off by tens of cm⁻¹, and can hide a weak instability. A mode can be low because its atoms are heavy, so these shares needn't show which atom is held most loosely.", "At 600 K its phonons are strongly damped. Heat then also shifts their frequencies, which is left out, and can change the value by a third or more. The widths and the four-phonon share may be too high, and the conductivity too low, since the crystal has stiff bonds, with phonons up to 3771 cm⁻¹, and where such bonds swing, as in a molecular ion, this method can overstate four-phonon scattering. Hydrogen's zero-point motion is large, and its effect on the force constants is left out. In our test, r²SCAN gave LiH 1.5 times its measured conductivity, and NaH 3 times a pressed pellet's.", "A separate calculation of its harmonic spectrum, by frozen waves, found no imaginary mode at its own wavevectors."]}, "run_times": {"this_property": ["Drawing of randomly displaced supercells: 2 s on 4 vCPUs (AMD EPYC).", "r²SCAN single point, 86 runs: from 9 s (64 atoms, 3 k-points) to 30 s (64 atoms, 2×2×2 k-mesh) on 16 vCPUs (AMD EPYC), summing to 21 min.", "r²SCAN single point, 4 runs (48 atoms, 3 k-points): 16 to 17 s each on 4 vCPUs (AMD EPYC), summing to 67 s.", "r²SCAN DFPT permittivity and Born charges with their ground state (16 atoms, 36 k-points, further k-points of its own for the field's response): 44 s on 16 vCPUs (AMD EPYC).", "phono3py and FourPhonon, phonon Boltzmann transport with three-phonon scattering and randomly sampled four-phonon processes, after a fit of force constants to given forces (16 atoms, 455 three-phonon q-points): 2.2 min on 16 vCPUs (Intel Xeon).", "Together these used 6.4 vCPU-hours."]}}